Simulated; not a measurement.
{"formula": "Ba2Pd3AuGe4", "space_group": "P-4m2", "property": "relaxed structure and formation energy", "method": {"name": "r²SCAN", "program": "dft", "known_error": "On alloys and other crystals with few anions or none in our tests, it missed measured formation enthalpies by 0.05 eV per atom and volumes by 1.5% on average. Its competing phases and elements may have used any of our builds. Put on one zero, their energies agreed within 0.13 meV per atom in nine of ten, but about one magnetic run in fifty ended in another state."}, "notes": ["A learned potential took the relaxation's first steps, and DFT finished it. No distortion of lower symmetry was looked for, except any that an order of spins or orbitals brings, so the crystal may be unstable against one.", "The values with spin–orbit coupling rest on a further run, with no atom moved. All the others leave it out.", "The hull is built from a list of measured and predicted phases of these elements, in the same method. Most of those were relaxed by a learned potential and then loosely by DFT, which in a few left the potential's cell as it was.", "In our tests the cohesive energies of 22 transition metals missed by 0.4 eV per atom on average, and a compound carries its elements' errors in proportion.", "The states at the Fermi level are averaged over about 0.1 eV.", "A label such as Pd1 counts that element's sites, in the structure's order.", "The formation energy is relative to bcc Ba, fcc Pd (ferromagnetic in r²SCAN, unlike the real metal; the moments lower that metal by about 10 meV per Pd atom), fcc Au and diamond Ge.", "Our list of phases has no other structure of this formula, so none was compared."], "values": {"formation_energy_eV_per_atom": -0.626, "energy_above_hull_meV_per_atom": 46, "cohesive_energy_eV_per_atom": 4.16, "band_gap_eV": 0.0, "states_at_fermi_level_per_eV_per_atom": 0.5, "unenhanced_sommerfeld_coefficient_mJ_per_K2_per_mol_of_atoms": 1.17, "density_g_per_cm3": 8.36, "volume_Å3_per_atom": 21.49, "magnetic_order": "none", "formation_energy_with_spin_orbit_eV_per_atom": -0.629, "band_gap_with_spin_orbit_eV": 0.0, "states_at_fermi_level_with_spin_orbit_per_eV_per_atom": 0.5, "dimensions_of_bonding": 3, "is_polar": false, "nearest_neighbours_Å": {"Pd–Ge": 2.59, "Au–Ge": 2.62, "Ba–Ge": 3.42}, "neighbours": {"Ba": "8 Ge (4 at 3.42 and 4 at 3.49 Å), 6 Pd (4 at 3.47 and 2 at 3.49 Å) and 2 Au at 3.49 Å [1 more Ge at 3.94 Å]", "Pd1": "4 Ge at 2.62 Å, 4 Au at 3.21 Å and 4 Ba at 3.49 Å", "Pd2": "5 Ge (4 at 2.59 and 1 at 2.66 Å) and 4 Ba at 3.47 Å", "Au": "4 Ge at 2.62 Å, 4 Pd at 3.21 Å and 4 Ba at 3.49 Å", "Ge1 and Ge2": "4 Pd at 2.59 Å, 4 Ge at 3.21 Å and 4 Ba at 3.42 Å", "Ge3": "3 Pd (2 at 2.62 and 1 at 2.66 Å), 2 Au at 2.62 Å and 4 Ba at 3.49 Å [1 more Ba at 3.94 Å]"}, "lowest_mixture_of_other_formulas": [{"formula": "BaPd2Ge2", "space_group": "Cmcm", "share_of_atoms": 0.667, "formation_energy_eV_per_atom": -0.717, "structure_is_from": "Alexandria"}, {"formula": "BaAu3Ge", "space_group": "P4/nmm", "share_of_atoms": 0.167, "formation_energy_eV_per_atom": -0.582, "structure_is_by_analogy": true}, {"formula": "BaPdGe3", "space_group": "I4mm", "share_of_atoms": 0.167, "formation_energy_eV_per_atom": -0.585, "structure_is_from": "the Materials Project"}], "energy_above_that_mixture_meV_per_atom": 46}, "structure": {"cell": {"a": 4.546, "c": 10.395}, "sites": [["Ba", "2g", 0, 0.5, 0.2546], ["Pd", "1a", 0, 0, 0], ["Pd", "2g", 0, 0.5, 0.6198], ["Au", "1b", 0.5, 0.5, 0], ["Ge", "1c", 0.5, 0.5, 0.5], ["Ge", "1d", 0, 0, 0.5], ["Ge", "2g", 0, 0.5, 0.8756]], "relaxed_in": "r²SCAN", "before_relaxation": {"source": "a calculated one from the Alexandria database", "space_group": "P-4m2", "cell": {"a": 4.566, "c": 10.537}, "sites": [["Ba", "2g", 0, 0.5, 0.255], ["Pd", "1a", 0, 0, 0], ["Pd", "2g", 0, 0.5, 0.6213], ["Au", "1b", 0.5, 0.5, 0], ["Ge", "1c", 0.5, 0.5, 0.5], ["Ge", "1d", 0, 0, 0.5], ["Ge", "2g", 0, 0.5, 0.8739]]}}, "notes_on_the_results": {"notes": ["No lower state came from starting with parallel or opposed spins."]}, "run_times": {"relaxation_and_ground_state": ["The learned potential PET-MAD, first guess at the structure, which DFT may not use (10 atoms): 15 s on 4 vCPUs (AMD EPYC).", "r²SCAN single point, 10 runs: from 16 s (10 atoms, 144 k-points, light settings) to 1.8 min (20 atoms, 72 k-points, spin-polarised, light settings) on 4 vCPUs (Intel Xeon), summing to 7.1 min.", "r²SCAN single point (20 atoms, 72 k-points, spin-polarised, light settings): 37 s on 16 vCPUs (Intel Xeon).", "r²SCAN relaxation (10 atoms, 192 k-points, 5 steps): 12 s on 16 vCPUs (Intel Xeon).", "r²SCAN single point with band energies (10 atoms, 196 k-points, bands at 121 k-points): 18 s on 16 vCPUs (Intel Xeon).", "r²SCAN single point with density of states (10 atoms, 147 k-points, 1,176-point k-mesh for the density of states): 22 s on 16 vCPUs (Intel Xeon).", "r²SCAN+SOC single point with density of states (10 atoms, 147 k-points, 1,176-point k-mesh for the density of states): 36 s on 16 vCPUs (AMD EPYC).", "Together these used 63 vCPU-minutes."]}}